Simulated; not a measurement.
{"formula": "Y2Ni4CuGe3", "space_group": "P-4m2", "property": "electric field gradients and quadrupole couplings", "method": {"name": "r²SCAN", "program": "our DFT code", "known_error": "In our tests on 74 crystals, 83 quadrupole couplings of various elements lay typically 10% from the measured ones, and within 25% four times in five, though small ones can be far off."}, "notes": ["The gradients are for atoms at rest. Vzz is the tensor's principal value of largest size. A coupling is the size of eQVzz/h, for the isotope's tabulated quadrupole moment Q (Stone, IAEA, INDC(NDS)-0833, 2021). A site's number counts its element's sites in the structure's order."], "caution": "Some of these results are doubtful; see the notes after them.", "values": {"sites": {"Y": {"Vzz_1e21_V_per_m2": 1.09, "asymmetry": 0.62}, "Ni1": {"Vzz_1e21_V_per_m2": -0.41, "asymmetry": 0.0, "isotope": "61Ni", "quadrupole_coupling_size_MHz": 1.61, "highest_NQR_line_MHz": 0.803}, "Ni2": {"Vzz_1e21_V_per_m2": 0.6, "asymmetry": 0.0, "isotope": "61Ni", "quadrupole_coupling_size_MHz": 2.36, "highest_NQR_line_MHz": 1.18}, "Ni3": {"Vzz_1e21_V_per_m2": -2.23, "asymmetry": 0.76, "isotope": "61Ni", "quadrupole_coupling_size_MHz": 8.74, "highest_NQR_line_MHz": 4.77}, "Cu": {"Vzz_1e21_V_per_m2": 2.72, "asymmetry": 0.0, "Vzz_axis": "along c", "isotope": "63Cu", "quadrupole_coupling_size_MHz": 14.5, "highest_NQR_line_MHz": 7.23}, "Ge1": {"Vzz_1e21_V_per_m2": -1.85, "asymmetry": 0.0, "isotope": "73Ge", "quadrupole_coupling_size_MHz": 8.78, "highest_NQR_line_MHz": 1.46}, "Ge2": {"Vzz_1e21_V_per_m2": 0.88, "asymmetry": 0.55, "isotope": "73Ge", "quadrupole_coupling_size_MHz": 4.19, "highest_NQR_line_MHz": 0.68}}}, "structure": {"cell": {"a": 4.03, "c": 9.563}, "sites": [["Y", "2g", 0, 0.5, 0.2534], ["Ni", "1a", 0, 0, 0], ["Ni", "1b", 0.5, 0.5, 0], ["Ni", "2g", 0, 0.5, 0.6274], ["Cu", "1c", 0.5, 0.5, 0.5], ["Ge", "1d", 0, 0, 0.5], ["Ge", "2g", 0, 0.5, 0.8687]], "relaxed_in": "r²SCAN", "starting_structure": "a calculated one from the Alexandria database"}, "ground_state": {"method": "r²SCAN", "program": "our DFT code", "energy_above_hull_meV_per_atom": 6, "magnetic_order": "none"}, "notes_on_the_results": {"notes": ["By Löwdin's projections, Cu's d orbitals hold 9.72 electrons, and dxy + dx²−y² − (dxz + dyz)/2 − dz² is 0.00, with z along the axis of Vzz. These counts move charge from anions to cations, so they compare only between sites with like neighbours, and to about 0.03 electron. A positive imbalance makes Vzz more positive, but uneven p orbitals, which aren't counted, often outweigh it.", "The gradient at Ni1, Ni2 and Ni3 is less sure than the known error says. In our repeats of gradients over 0.3 × 10²¹ V/m² that passed our other checks, our DFT code's and VASP's sizes differed by over a quarter at 17 of 48 sites of Ni and 12 of 44 of Ir, against 4% of all others.", "At Y, Ni1, Ni2, Ni3, Ge1 and Ge2, a coarser mesh of k-points may change the gradient by up to a quarter, or by 0.04 × 10²¹ V/m² where it is small."]}, "run_times": {"this_property": ["Our DFT code, r²SCAN single point with electric field gradients (10 atoms, 2,400 k-points): 41 s on 16 vCPUs (AMD EPYC).", "Our DFT code, r²SCAN single point with electric field gradients (10 atoms, 1,210 k-points): 86 s on 4 vCPUs (AMD EPYC).", "Our DFT code, r²SCAN single point (10 atoms, 576 k-points): 61 s on 4 vCPUs (AMD EPYC).", "Together these used 21 vCPU-minutes."]}}